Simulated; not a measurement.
{"film": "amorphous In–Ga–Zn oxide (In:Ga:Zn = 2:2:1)", "defect": "one added H", "method": "Plane-wave PAW DFT in VASP 6.6.1, with the potentials In_d, Ga_d_GW, Zn, O and H, at 450 eV, in a periodic amorphous cell of about 72 metal atoms, made self-consistent at the one k-point (¼, ¼, ¼). Each run begins with a rough one in PBEsol, which in a charged cell gives a BRMIX warning, as it starts from neutral atoms. Every run is a single point at a structure that r²SCAN relaxed in our DFT code, in a cell that a learned potential had quenched. A defect's structure is a minimum from a search about one site. It needn't be the lowest there, nor its charge the stable one. The cell has one defect for about 100 O, and a uniform background cancels any charge. Its O are matched to the perfect film's by the least movement, which also names any vacant site, and a distance from the defect is from the nearest of that site and its H. r²SCAN and LAK are meta-GGAs, and HSE06 is a screened hybrid. A shift is a core electron's binding energy, as XPS sees it, less its element's mean in the perfect cell. An initial-state shift has no hole, and is that of the depth of r²SCAN's 1s level, for the metals too. A shift with the hole comes from the cost in total energy of taking an electron from one atom's O 1s, In 3d, Ga 2p or Zn 2p shell and out of the cell, while the valence electrons relax, without spin, and the atoms and the other core electrons are held. That cost less the 1s level's depth is set against its mean over eight O, or two atoms of that metal, drawn at random from the perfect cell, and the difference is added to the initial-state shift. A defect's cell is aligned with the perfect one on the levels of the half of the atoms that lie furthest from the defect. The atoms described are any hydroxyl's O, the nearest metal to any H on metal and, where electrons are trapped, the nearby metal or pair of metals whose spheres gain most s electrons in r²SCAN. Beside an H, those must also match the metals that hold the electrons in our DFT code. If that leaves no O or no metal, the most changed one is added, which is that within 4 Å whose 1s level the defect moves most, up or down. In, Ga and Zn count as bonded to O within 2.65, 2.35 and 2.5 Å, and to H within 2.45, 2.2 and 2.25, and H to O within 1.3.", "film's_making": "The film is modelled by 8 cubic, periodic and stoichiometric cells of 168 atoms, with no surface and no hydrogen of their own. A learned potential cooled each from a melt, at 10 K/ps from 1,900 to 700 K, at no pressure. r²SCAN relaxed the cells to zero pressure, though a cube keeps a shear stress of about 1 GPa, and aged them: it put a vacancy (neutral, and +2) or a proton at each O, or a hydride beside each metal atom, relaxed, undid that and relaxed again, and kept any form that was over 0.04 eV lower with no O–O or metal–metal bond. A wider search can still find lower ones. A sputtered or ALD film isn't made so, and its structure may differ.", "known_errors": "An initial-state shift can have the wrong sign beside a defect: in our first 450 or so defects, r²SCAN's hole added 0.4 to 1.0 eV at a hydroxyl, and took 0.3 to 1.0 eV from a metal with trapped electrons, 0.2 ± 0.1 from a hydride's metal and 0.1 ± 0.2 from an O beside a vacancy. Beside a charged defect that was alone, with no free carriers, the shifts would be roughly 0.2 eV higher for each positive charge and lower for each negative one, which can be 100% of them, and that isn't added. The few drawn atoms leave the zero of the shifts with a hole unsure by about 0.04 eV, or 8% of a shift of 0.5 eV. In five defects' cells, a cutoff of 600 eV or four k-points moved r²SCAN's shifts by at most 0.01 eV, or 2% of their mean size. Between gases, such shifts were within about 5% of those of PySCF with all electrons, though each metal had only two or three gases. No larger cell was tried, and no second code has repeated a film.", "lab_check": "Against hydroxyls' measured O 1s shifts in eight crystalline hydroxides and oxyhydroxides, r²SCAN's were 14% (0.16 eV) off on average, mostly too small, which passes our bar of 25%. LAK's and HSE06's were 12% off. In amorphous InGaZnO₄, ZnGa₂O₄ and ZnAl₂O₄, seven separations of O 1s from a metal's line, less the same in that metal's own oxide, were 92% (0.23 eV) off in r²SCAN, which misses that bar, though the sources themselves scatter by 0.1 to 0.3 eV. The shifts of metal–metal bonds in GaSe and InSe had the right sign and were 33% too small, but are too few for a test. No shift at a vacancy or a hydride was checked.", "series": "XPS shifts: added H atoms in amorphous In–Ga–Zn oxide (In:Ga:Zn = 2:2:1)", "cell": {"name": "cell 3, site 73", "atoms_with_no_defect": "In28 Ga28 Zn14 O98", "side_Å": 12.84, "film's_density_g/cm³": 5.88}, "charge": "−1", "hydrogen_is": "a hydroxyl", "atoms_within_4_Å_of_the_defect_or_described_below,_by_their_numbers_in_this_cell,_xyz_in_Å": "H 168: 0.00 0.00 0.00; O 89: 0.67 -0.30 -0.67; O 132: -1.20 0.60 0.99; Ga 41: -1.08 2.01 -0.23; O 136: -1.56 -1.79 -1.07; In 24: 0.44 -2.51 -0.53; In 4: -0.49 -0.49 -2.58; O 106: -1.17 1.41 -1.99; Ga 49: 2.05 -0.99 1.46; O 129: 0.54 -2.21 1.68; In 23: -2.68 -0.87 0.47; O 159: 0.52 2.93 -0.17; O 163: 2.99 0.52 0.74; O 114: 1.30 0.22 2.87; O 73: 2.48 -2.07 -0.10; In 22: 2.44 2.09 -0.75; In 21: -0.81 0.75 3.20; O 97: 0.79 -2.24 -2.71; Zn 67: 3.87 -0.58 -0.60; O 101: -3.85 0.99 -0.19; Ga 45: 3.01 1.05 -3.08", "about_this_form": ["This form is a minimum in r²SCAN, but not in HSE06. Relaxing it in HSE06 in our DFT code led to another structure, with a move of 0.6 Å and a formation energy about 0.1 eV lower. All values here, HSE06's included, are at r²SCAN's structure.", "Its H is bonded as at charge +1, and metals nearby trap the two further electrons. Except in Ga-rich films with no In, such forms nearly always lie over their site's form at +1 in HSE06, even with the Fermi level at the conduction edge."], "atoms": [{"line": "O 1s of atom 89", "is": "a hydroxyl's O", "neighbours_(and_how_many_O_each_metal_has)": "In at 2.23 Å (6 O), In at 2.25 Å (6 O); H at 0.986 Å", "from_the_defect_Å": 0.99, "in_the_perfect_film": "Ga at 1.81 Å (4 O), In at 2.09 Å (6 O), In at 2.50 Å (6 O)", "moved_from_there_Å": 2.1, "initial-state_shift_in_r²SCAN_eV": -0.38, "of_which_the_change_from_the_perfect_film_eV": 0.05, "shift_with_the_hole_eV": {"r²SCAN": 0.11, "LAK": 0.23, "HSE06": 0.09}}, {"line": "Ga 2p of atom 45", "is": "a metal with a share of the trapped electrons", "neighbours": "O at 1.83, 1.93 and 2.08 Å; nearest metal In at 2.61 Å", "from_the_defect_Å": 4.43, "in_the_perfect_film": "O at 1.80, 1.81, 1.86 and 1.98 Å; nearest metal Zn at 3.03 Å", "moved_from_there_Å": 0.26, "s_electrons_gained_in_r²SCAN": 0.12, "initial-state_shift_in_r²SCAN_eV": 0.09, "of_which_the_change_from_the_perfect_film_eV": 0.08, "shift_with_the_hole_eV": {"r²SCAN": -0.42, "LAK": -0.45, "HSE06": -0.45}}, {"line": "In 3d of atom 22", "is": "a metal with a share of the trapped electrons", "neighbours": "O at 2.17, 2.18, 2.23, 2.27 and 2.60 Å; nearest metal Ga at 2.61 Å", "from_the_defect_Å": 3.3, "in_the_perfect_film": "O at 2.09, 2.11, 2.12, 2.15, 2.28 and 2.30 Å; nearest metal Zn at 3.01 Å", "moved_from_there_Å": 0.34, "s_electrons_gained_in_r²SCAN": 0.09, "initial-state_shift_in_r²SCAN_eV": -0.06, "of_which_the_change_from_the_perfect_film_eV": 0.3, "shift_with_the_hole_eV": {"r²SCAN": -0.44, "LAK": -0.47, "HSE06": -0.49}}], "other_atoms_within_4_Å": {"columns": "the atom (and its neighbours), its distance from the defect in Å, its initial-state shift in r²SCAN, and the change in that from the perfect film, in eV", "rows": ["O 132 (In2Ga) 1.67 0.13 0.20", "Ga 41 (4 O) 2.29 0.18 0.14", "O 136 (In4) 2.60 -0.29 -0.05", "In 24 (6 O) 2.60 -0.24 -0.22", "In 4 (6 O) 2.67 0.20 -0.03", "O 106 (InGa2) 2.70 0.07 0.08", "Ga 49 (5 O) 2.70 -0.11 0.07", "O 129 (InGa2) 2.82 0.05 -0.08", "In 23 (6 O) 2.86 0.19 0.05", "O 159 (In2GaZn) 2.98 0.10 0.01", "O 163 (In2GaZn) 3.12 -0.28 0.10", "O 114 (InGa2Zn) 3.16 0.35 0.14", "O 73 (In2GaZn) 3.23 -0.43 -0.20", "In 21 (6 O) 3.38 0.13 0.19", "O 97 (In2Ga) 3.60 0.04 -0.02", "Zn 67 (4 O, was 5 O) 3.96 0.07 0.14", "O 101 (In3Ga) 3.98 0.01 -0.03"]}, "initial-state_shifts_in_r²SCAN_of_the_cell's_97_O_other_than_a_hydroxyl's": {"mean_change_from_the_perfect_film_of_the_10_within_4_Å_eV": 0.02, "greatest_eV": {"here": 1.02, "at_the_same_sites_in_the_perfect_film": 0.97}, "number_over_+0.8_eV": {"here": 1, "at_the_same_sites_in_the_perfect_film": 1}}, "rough_addition_to_the_shifts_beside_the_defect_if_it_were_alone,_with_no_background_or_free_carriers,_as_a_point_charge_in_the_film's_calculated_static_permittivity_eV": -0.22, "mean_seconds_for_one_hole_on_16_vCPUs,_with_the_last_two_starting_from_r²SCAN's_orbitals": {"the start in PBEsol": 235, "r²SCAN": 425, "LAK": 534, "HSE06": 2737}, "run_times": ["r²SCAN ground state, with core levels and field gradients, in VASP, 2 runs (168 to 169 atoms): 775 to 834 s each on 16 vCPUs (AMD EPYC).", "single points with a core hole in r²SCAN, then LAK, then HSE06, in VASP, 3 runs (169 atoms): 3,867 to 3,965 s each on 16 vCPUs (AMD EPYC).", "LAK ground state, with core levels and field gradients, in VASP (169 atoms): 992 s on 16 vCPUs (AMD EPYC).", "HSE06 ground state, with core levels and field gradients, in VASP (169 atoms): 3,392 s on 16 vCPUs (AMD EPYC)."]}